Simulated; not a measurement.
{"formula": "SiS2", "space_group": "I-42d", "property": "point defect", "of": {"defect": "Cl on S's site"}, "method": {"name": "HSE06 supercell at one k-point, with the atoms held where r²SCAN left them after a search in PBEsol, and corrected for its size", "program": "VASP 6.6.1, with our DFT code for the band gap and the permittivities, and pydefect 0.10.1 for the correction", "known_error": "Twenty donors' levels were 0.13 eV from measured ones on average, but the eight deeper than 0.1 eV were 0.3 off and the worst 1.2."}, "notes": ["Charges from +1 to −1 were calculated, in a supercell of 48 atoms whose images lie 11.1 Å apart. There, at one mean-value k-point, away from Γ, VASP relaxed ten defect structures with PBEsol, and then, with r²SCAN, the best at each charge that the defect held. A relaxation stops, often at its first step in the second functional, once it is predicted to gain under 4 meV more in the first or 8 meV in the second, and that gain is counted. One that runs out of steps may have up to 50 meV left. The size correction (after Kumagai and Oba) uses a static permittivity of 6.7 to 7.7 by axis.", "Only the nearest neighbours are listed, so longer bonds may be left out.", "The remaining notes are on the crystal's structure and ground state.", "The measured crystal that matches it was made under high pressure, and may be only metastable at normal pressure.", "A real form can lie above another if it is made at high pressure or temperature. DFT can also misrank two forms, as r²SCAN puts rutile above anatase, and hcp Co above bcc.", "The gap in r²SCAN is typically 20 to 30% too narrow, by our tests."], "caution": "Some of these results are doubtful; see the notes after them.", "values": {"host_band_gap_eV": 4.2, "stable_charges": [1, 0, -1], "transition_levels": [{"charges": "+1/0", "above_valence_band_eV": 2.66, "below_conduction_band_eV": 1.54}, {"charges": "0/-1", "above_valence_band_eV": 3.02, "below_conduction_band_eV": 1.18}]}, "structure": {"cell": {"a": 5.553, "c": 8.7}, "sites": [["Si", "4a", 0, 0, 0], ["S", "8d", 0.2177, 0.25, 0.125]], "relaxed_in": "r²SCAN", "starting_structure": "a measured one from the Crystallography Open Database"}, "ground_state": {"method": "r²SCAN", "program": "our DFT code", "energy_above_hull_meV_per_atom": 22, "magnetic_order": "none"}, "notes_on_the_results": {"notes": ["VASP then ran HSE06 on three of the defect's structures and on the perfect cell, with the atoms held. Those are the states that were stable in r²SCAN or might become so, and the hybrid hasn't tested any other charge. The valence-band top is the perfect cell's highest level, moved by r²SCAN's step from its k-point to the true top, and the gap of 4.2 eV is HSE06's by our DFT code.", "As the Fermi level rises through the gap, the defect's charge goes from +1 to 0, then −1. (+1/0) lies 2.66 eV above the valence-band top and 1.54 eV below the conduction-band bottom. (0/−1) lies 3.02 eV above the valence-band top and 1.18 eV below the conduction-band bottom.", "Counting from the valence-band top, the study from r²SCAN's energies, in the same gap, has (+1/0) at 2.65 eV; (0/−1) at 3.10 eV.", "At a charge of +1, it has 2 Si at 2.27 Å, where S had 2 Si at 2.14 Å. At a charge of 0, with one unpaired electron and 51% of the atoms' spin on one Si, it has 1 Si at 2.04 Å, where S had 2 Si at 2.14 Å (of which 1 Si is now 3.53 Å away), and one Si atom has moved 1.3 Å away from the defect's site. At a charge of −1, it has 1 Si at 2.03 Å, where S had 2 Si at 2.14 Å (of which 1 Si is now 3.79 Å away), and lies 0.3 Å off the site, and one Si atom has moved 1.6 Å away from the defect's site.", "HSE06 often makes so wide a gap too narrow, by a few tenths of an eV or, in the widest, by over 2 eV, so levels may lie further from one edge or both than is given, and one just inside the true gap may be missed.", "The remaining notes are on the crystal's structure and ground state.", "The crystal lies 22 meV per atom above another structure of this formula, one built by analogy with a form of GeS₂, in space group P2_1/c, whose strongest bonds, judged by their lengths, form layers."]}, "run_times": {"this_property": ["Our DFT code, r²SCAN single point (6 atoms, 75 k-points): 5 s on 4 vCPUs (AMD EPYC).", "Our DFT code, HSE06 single point with band energies (6 atoms, 75 k-points, bands at 2 k-points): 17 s on 16 vCPUs (AMD EPYC).", "Our DFT code, r²SCAN single point with band energies (6 atoms, 128 k-points, bands at 4 k-points): 5 s on 4 vCPUs (AMD EPYC).", "Our DFT code, r²SCAN DFPT Γ-point phonons, permittivity and Born charges with their ground state (6 atoms, 75 k-points, further k-points of its own for the field's response): 19 s on 4 vCPUs (AMD EPYC).", "pydefect, finite-size charge corrections, 11 runs: 2 to 3 s each on 4 vCPUs (Intel Xeon), summing to 23 s.", "Its runs, timed or not, include those on the perfect crystal, and the semilocal search for the defect's structures."]}}